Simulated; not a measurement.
{"series": "Wet etching by H₃PO₄, with 6 further water molecules: SiF₃ bound to N", "what_changes": "the group that leaves", "about": "These values are gathered from the members' own records, and the series may have further members that aren't given here. A pair of members is compared in the methods that have both. The methods disagree on it if two put it in opposite orders, each by more than any stated margin, and it's otherwise too close to tell if one is within that margin. Signs are counted likewise. A percentage is null where the mean size is within the margin. Agreement between methods doesn't show that they're right.", "quantities": [{"quantity": "the free-energy barrier at 25 °C, in kJ/mol, as the largest rise from the separate reactants, their complex or an intermediate", "methods_and_checks": ["Each cluster is a free molecule, whose name gives the bond that breaks after a dash, or as atoms 1 and 2 of its SMILES, and one step's rate isn't a film's etch rate. The functionals' values are def2-TZVPD single points by PySCF 2.15.1, in SMD water unless another continuum is named, on B3LYP-D4's structures, which a learned potential proposed, and with B3LYP-D4's vibrations. Any CCSD(T) is Psi4 1.11's DLPNO, with MP2's correction to the basis limit and ωB97M-V's solvation. The separate reactants are the cluster alone, and the etchant with its waters, each at 1 mol/L but for water, which is pure. Every method's barrier is along the path whose top is the lowest found by ωB97M-V, though it may start from a minimum beside that path, and every method's highest free energy is on that same path, which needn't be the lowest by the other methods. These calculations missed their check against measurements. ωB97M-V's barriers are 13 kJ/mol (17%) off on average for molecules in water, and order 49 of 53 clearly different pairs rightly, but its differences are about as far off as the measured ones are large. Against films' etch rates it's 27 kJ/mol (30%) off for Si, Ge and their compounds, and 44 (54%) too low for metals' oxides. It orders only 24 of 35 clear pairs of films rightly, and wrongly makes nitride faster than silica in dilute HF, and Ge slower than Si in H₂O₂."], "members": [{"member": "SiF₃–NHSiH₃", "note": "Associative.", "ωB97M-V": 44.0, "PBE0-D3(BJ)": 40.9, "r²SCAN-D4": 40.0, "LC-ωPBE-D3(BJ)": 45.7, "ωB97M-V in C-PCM": 52.5}, {"member": "SiF₃–N(SiH₃)₂", "note": "Associative.", "ωB97M-V": 36.7, "PBE0-D3(BJ)": 38.3, "r²SCAN-D4": 33.2, "LC-ωPBE-D3(BJ)": 32.4, "ωB97M-V in C-PCM": 50.8}], "agreement": {"margin": 4.0, "all methods": {"on_each_member's_sign": {"agree": 2, "disagree": 0}, "on_each_pair's_order": {"agree": 0, "disagree": 0, "too_close_to_tell": 1}}, "PBE0-D3(BJ) against ωB97M-V": {"on_each_member's_sign": {"agree": 2, "disagree": 0}, "on_each_pair's_order": {"agree": 0, "disagree": 0, "too_close_to_tell": 1}, "mean_difference": -0.75, "mean_absolute_difference_as_percent_of_the_mean_size": 5.8, "mean_absolute_difference_in_changes_between_members_as_percent_of_their_mean_size": 64.4}, "r²SCAN-D4 against ωB97M-V": {"on_each_member's_sign": {"agree": 2, "disagree": 0}, "on_each_pair's_order": {"agree": 1, "disagree": 0}, "mean_difference": -3.75, "mean_absolute_difference_as_percent_of_the_mean_size": 9.3, "mean_absolute_difference_in_changes_between_members_as_percent_of_their_mean_size": 6.8}, "LC-ωPBE-D3(BJ) against ωB97M-V": {"on_each_member's_sign": {"agree": 2, "disagree": 0}, "on_each_pair's_order": {"agree": 1, "disagree": 0}, "mean_difference": -1.3, "mean_absolute_difference_as_percent_of_the_mean_size": 7.4, "mean_absolute_difference_in_changes_between_members_as_percent_of_their_mean_size": 82.2}, "ωB97M-V in C-PCM against ωB97M-V": {"on_each_member's_sign": {"agree": 2, "disagree": 0}, "on_each_pair's_order": {"agree": 0, "disagree": 0, "too_close_to_tell": 1}, "mean_difference": 11.3, "mean_absolute_difference_as_percent_of_the_mean_size": 28.0, "mean_absolute_difference_in_changes_between_members_as_percent_of_their_mean_size": 76.7}}}, {"quantity": "the path's highest free energy above the separate reactants at 25 °C, in kJ/mol", "methods_and_checks": ["Each cluster is a free molecule, whose name gives the bond that breaks after a dash, or as atoms 1 and 2 of its SMILES, and one step's rate isn't a film's etch rate. The functionals' values are def2-TZVPD single points by PySCF 2.15.1, in SMD water unless another continuum is named, on B3LYP-D4's structures, which a learned potential proposed, and with B3LYP-D4's vibrations. Any CCSD(T) is Psi4 1.11's DLPNO, with MP2's correction to the basis limit and ωB97M-V's solvation. The separate reactants are the cluster alone, and the etchant with its waters, each at 1 mol/L but for water, which is pure. Every method's barrier is along the path whose top is the lowest found by ωB97M-V, though it may start from a minimum beside that path, and every method's highest free energy is on that same path, which needn't be the lowest by the other methods. These calculations missed their check against measurements. ωB97M-V's barriers are 13 kJ/mol (17%) off on average for molecules in water, and order 49 of 53 clearly different pairs rightly, but its differences are about as far off as the measured ones are large. Against films' etch rates it's 27 kJ/mol (30%) off for Si, Ge and their compounds, and 44 (54%) too low for metals' oxides. It orders only 24 of 35 clear pairs of films rightly, and wrongly makes nitride faster than silica in dilute HF, and Ge slower than Si in H₂O₂."], "members": [{"member": "SiF₃–NHSiH₃", "ωB97M-V": 34.9, "PBE0-D3(BJ)": 38.5, "r²SCAN-D4": 31.2, "LC-ωPBE-D3(BJ)": 36.1, "ωB97M-V in C-PCM": 52.5}, {"member": "SiF₃–N(SiH₃)₂", "ωB97M-V": 36.7, "PBE0-D3(BJ)": 38.3, "r²SCAN-D4": 33.2, "LC-ωPBE-D3(BJ)": 32.4, "ωB97M-V in C-PCM": 50.8}], "agreement": {"margin": 4.0, "all methods": {"on_each_member's_sign": {"agree": 2, "disagree": 0}, "on_each_pair's_order": {"agree": 0, "disagree": 0, "too_close_to_tell": 1}}, "PBE0-D3(BJ) against ωB97M-V": {"on_each_member's_sign": {"agree": 2, "disagree": 0}, "on_each_pair's_order": {"agree": 0, "disagree": 0, "too_close_to_tell": 1}, "mean_difference": 2.6, "mean_absolute_difference_as_percent_of_the_mean_size": 7.3, "mean_absolute_difference_in_changes_between_members_as_percent_of_their_mean_size": null}, "r²SCAN-D4 against ωB97M-V": {"on_each_member's_sign": {"agree": 2, "disagree": 0}, "on_each_pair's_order": {"agree": 0, "disagree": 0, "too_close_to_tell": 1}, "mean_difference": -3.6, "mean_absolute_difference_as_percent_of_the_mean_size": 10.1, "mean_absolute_difference_in_changes_between_members_as_percent_of_their_mean_size": null}, "LC-ωPBE-D3(BJ) against ωB97M-V": {"on_each_member's_sign": {"agree": 2, "disagree": 0}, "on_each_pair's_order": {"agree": 0, "disagree": 0, "too_close_to_tell": 1}, "mean_difference": -1.55, "mean_absolute_difference_as_percent_of_the_mean_size": 7.7, "mean_absolute_difference_in_changes_between_members_as_percent_of_their_mean_size": null}, "ωB97M-V in C-PCM against ωB97M-V": {"on_each_member's_sign": {"agree": 2, "disagree": 0}, "on_each_pair's_order": {"agree": 0, "disagree": 0, "too_close_to_tell": 1}, "mean_difference": 15.8, "mean_absolute_difference_as_percent_of_the_mean_size": 44.3, "mean_absolute_difference_in_changes_between_members_as_percent_of_their_mean_size": null}}}, {"quantity": "the free energy of the whole reaction with the neutral reagent, between separate molecules with no explicit water at 25 °C, in kJ/mol", "methods_and_checks": ["Each cluster is a free molecule, whose name gives the bond that breaks after a dash, or as atoms 1 and 2 of its SMILES, and one step's rate isn't a film's etch rate. The functionals' values are def2-TZVPD single points by PySCF 2.15.1, in SMD water unless another continuum is named, on B3LYP-D4's structures, which a learned potential proposed, and with B3LYP-D4's vibrations. Any CCSD(T) is Psi4 1.11's DLPNO, with MP2's correction to the basis limit and ωB97M-V's solvation. The separate reactants are the cluster alone, and the etchant with its waters, each at 1 mol/L but for water, which is pure.", "Against eight measured equilibria, ωB97M-V's net reactions are 28 kJ/mol (109%) too favourable for the four in which HF replaces a borate's OH, and 6 (47%) off on average for the rest."], "members": [{"member": "SiF₃–NHSiH₃", "ωB97M-V": -6.0, "PBE0-D3(BJ)": -4.5, "r²SCAN-D4": -9.4, "LC-ωPBE-D3(BJ)": -3.5, "CCSD(T)": -8.1, "ωB97M-V in C-PCM": -10.7}, {"member": "SiF₃–N(SiH₃)₂", "ωB97M-V": -13.8, "PBE0-D3(BJ)": -12.5, "r²SCAN-D4": -17.3, "LC-ωPBE-D3(BJ)": -10.6, "CCSD(T)": -16.5, "ωB97M-V in C-PCM": -17.0}], "agreement": {"margin": 4.0, "all methods": {"on_each_member's_sign": {"agree": 1, "disagree": 0, "too_close_to_tell": 1}, "on_each_pair's_order": {"agree": 1, "disagree": 0}}, "PBE0-D3(BJ) against ωB97M-V": {"on_each_member's_sign": {"agree": 2, "disagree": 0}, "on_each_pair's_order": {"agree": 1, "disagree": 0}, "mean_difference": 1.4, "mean_absolute_difference_as_percent_of_the_mean_size": 14.1, "mean_absolute_difference_in_changes_between_members_as_percent_of_their_mean_size": 2.6}, "r²SCAN-D4 against ωB97M-V": {"on_each_member's_sign": {"agree": 2, "disagree": 0}, "on_each_pair's_order": {"agree": 1, "disagree": 0}, "mean_difference": -3.45, "mean_absolute_difference_as_percent_of_the_mean_size": 34.8, "mean_absolute_difference_in_changes_between_members_as_percent_of_their_mean_size": 1.3}, "LC-ωPBE-D3(BJ) against ωB97M-V": {"on_each_member's_sign": {"agree": 1, "disagree": 0, "too_close_to_tell": 1}, "on_each_pair's_order": {"agree": 1, "disagree": 0}, "mean_difference": 2.85, "mean_absolute_difference_as_percent_of_the_mean_size": 28.8, "mean_absolute_difference_in_changes_between_members_as_percent_of_their_mean_size": 9.0}, "CCSD(T) against ωB97M-V": {"on_each_member's_sign": {"agree": 2, "disagree": 0}, "on_each_pair's_order": {"agree": 1, "disagree": 0}, "mean_difference": -2.4, "mean_absolute_difference_as_percent_of_the_mean_size": 24.2, "mean_absolute_difference_in_changes_between_members_as_percent_of_their_mean_size": 7.7}, "ωB97M-V in C-PCM against ωB97M-V": {"on_each_member's_sign": {"agree": 2, "disagree": 0}, "on_each_pair's_order": {"agree": 1, "disagree": 0}, "mean_difference": -3.95, "mean_absolute_difference_as_percent_of_the_mean_size": 39.9, "mean_absolute_difference_in_changes_between_members_as_percent_of_their_mean_size": 19.2}}}]}